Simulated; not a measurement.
{"formula": "LiFeMo2O8", "space_group": "P-1", "property": "magnetocrystalline anisotropy and orbital moments", "method": {"name": "r²SCAN with spin–orbit coupling, in the projected form, by second variation", "program": "dft", "known_error": "On insulators with first-row d³ or high-spin d⁵ ions in our tests, it missed the measured anisotropy by up to 0.35 meV per magnetic atom. On eight of those in the DFT code, second variation missed by up to 0.13 meV, which was half of that crystal's measured value, and gave the wrong sign for one with a tiny anisotropy. r²SCAN has no unique form for spins that can tilt. On 60 random magnets with small cells, in the DFT code but with older PAW data and coarser k-meshes, the spin–orbit part in its multicollinear form, which we trust less, differed from the projected form's by a median of 21%, and had the other sign for 6. In the projected form, second variation came within 10% of self-consistent runs for 56 of the 58 of those that had both."}, "notes": ["The anisotropy is for 0 K, and includes the dipolar energy. We haven't tested the orbital moments against measurements.", "An element's sites are numbered as they come in the structure.", "The remaining notes are on the crystal's structure and ground state.", "In our tests on oxides, the gap in r²SCAN with a U missed measured ones by 0.5 eV on average, and was about as often too wide as too narrow.", "r²SCAN+U can choose the wrong magnetic order, or give one to a crystal that really has none."], "caution": "Some of these results are doubtful; see the notes after them.", "values": {"anisotropy_constant_MJ_per_m3": 0.053, "anisotropy_energy_meV_per_magnetic_atom": 0.053, "easy_axis": "[0.38 1 0.69]", "hard_axis": "[−0.63 −0.75 1]", "direction_is_clear_of_the_known_error": false, "orbital_moments_μB": {"spins along [0.38 1 0.69]": {"Fe": 0.013}, "spins along [1 −0.16 0.48]": {"Fe": 0.013}}}, "structure": {"cell": {"a": 6.767, "b": 7.135, "c": 7.37, "alpha": 91.01, "beta": 110.18, "gamma": 105.06}, "sites": [["Li", "2i", 0.2259, 0.0505, 0.2522], ["Fe", "2i", 0.4021, 0.6015, 0.8172], ["Mo", "2i", 0.1774, 0.5349, 0.2828], ["Mo", "2i", 0.3329, 0.0772, 0.7852], ["O", "2i", 0.0938, 0.9854, 0.8278], ["O", "2i", 0.1113, 0.5492, 0.8479], ["O", "2i", 0.235, 0.542, 0.5361], ["O", "2i", 0.2562, 0.0778, 0.5383], ["O", "2i", 0.2814, 0.7729, 0.2401], ["O", "2i", 0.3121, 0.3689, 0.2288], ["O", "2i", 0.4247, 0.3397, 0.8886], ["O", "2i", 0.4827, 0.8885, 0.8448]], "relaxed_in": "r²SCAN+U (U = 2.5 eV on Fe and 2.7 eV on Mo)", "starting_structure": "a measured one from the Crystallography Open Database"}, "ground_state": {"method": "r²SCAN+U", "program": "dft", "energy_above_hull_meV_per_atom": 0, "magnetic_order": "antiferromagnetic"}, "notes_on_the_results": {"notes": ["In the calculated order, spins are opposed in all of the Fe–Fe pairs at 3.13 Å. The real crystal's pattern can be another.", "Spin–orbit coupling is added to the collinear state by second variation. In r²SCAN the spin moments within atomic spheres are Fe ±3.89, O2 ±0.08, O3 ±0.07, O6 ±0.07, O8 ±0.10 μB. This calculation leaves out the U, so its moments and gap differ from the ground state's. Without spin–orbit coupling, and on a rough k-mesh, the gap is about 2.0 eV.", "The easiest direction comes out as [0.38 1 0.69]. Spins along [1 −0.16 0.48] cost 0.053 meV per magnetic atom more, and along [−0.63 −0.75 1], the hardest, 0.190. The barrier between the first two is K = 0.053 MJ/m³. In our tests on insulators semilocal functionals have missed by as much as this K, so which direction is easiest is in some doubt.", "In meV per magnetic atom, the energy along [1 −0.16 0.48] less that along [0.38 1 0.69] is made of +0.0317 from spin–orbit coupling in second variation and +0.0214 from the dipolar fields between the atoms (without a sample's shape). Half the change in each element's spin–orbit energy is Li +0.0000, Fe +0.0124, Mo +0.0172, O +0.0017. That splits what two elements cause together equally between them, and would add up to the first part if second order were exact.", "Orbital moments are means over a site's atoms, projected on orthogonalised (Löwdin) atomic orbitals, in second variation, and positive where parallel to the atom's spin.", "The dipolar part is summed over the spin density of the run without spin–orbit coupling. It leaves out each atom's field on itself, taking an atom to be all the points that lie nearest to it. With touching spheres as the atoms, it would be +0.0213 meV per magnetic atom, in place of +0.0214.", "In its projected form, r²SCAN sees the spin density only along the direction that is being tested, so a tilt of the spins away from that direction has no exchange field.", "The finest k-mesh has 144 points, with a smearing of 0.05 eV. The directions are compared by their free energies at that smearing. The PAW data and the cutoff, of 594 eV, are the defaults of the DFT code."]}, "run_times": {"this_property": ["r²SCAN single point (48 atoms, 18 k-points, spin-polarised): 71 s on 8 vCPUs (Intel Xeon).", "NumPy and SciPy, dipolar sum over the spin density: 84 s on 8 vCPUs (Intel Xeon).", "r²SCAN single point with force-theorem magnetic anisotropy, continued from the converged state, 2 runs (48 atoms, 18 k-points, spin-polarised): 4.0 min and 14 min (144-point k-mesh for the non-self-consistent bands) on 8 vCPUs (Intel Xeon).", "Together these used 2.8 vCPU-hours."]}}